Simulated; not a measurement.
{"formula": "Sr2Te2S5", "space_group": "P-1", "property": "infrared spectrum", "method": {"name": "r²SCAN+rVV10, from the harmonic vibrations at Γ and the Born charges, with the response to a field in r²SCAN", "program": "dft", "known_error": "In our tests of r²SCAN on 200 measured infrared and Raman lines of 41 crystals, half of the frequencies were within 1.6% and nine in ten within 7%, soft ones worst, but no intensity was compared with a measurement."}, "notes": ["By symmetry, the optical modes are 12Ag, seen in Raman spectra alone; and 12Au, seen in infrared spectra alone.", "Only a few kinds of bond are examined in naming a mode's motion, so it may also stretch others.", "The lines are at their harmonic, transverse frequencies, and a negative one is imaginary. Stability away from Γ wasn't calculated. Intensities are areas, averaged over directions and for a mole of the formula as it's written. A relative one has the largest as 100, and is null where symmetry forbids the line. Only the main shares of the kinetic energy are given.", "The values leave out spin–orbit coupling.", "The remaining notes are on the crystal's structure and ground state.", "Without spin–orbit coupling, a narrow gap in r²SCAN+rVV10 of a compound of Sb, Te, Hg or Tl can be too wide as well as too narrow."], "caution": "Some of these results are doubtful; see the notes after them.", "structure": {"cell": {"a": 5.747, "b": 5.952, "c": 7.972, "alpha": 66.98, "beta": 79.7, "gamma": 84.4}, "sites": [["Sr", "2i", 0.3224, 0.6337, 0.2281], ["Te", "2i", 0.2268, 0.9337, 0.6986], ["S", "1a", 0, 0, 0], ["S", "2i", 0.196, 0.5766, 0.6333], ["S", "2i", 0.4153, 0.1601, 0.1716]], "relaxed_in": "r²SCAN+rVV10", "starting_structure": "a calculated one from the Alexandria database"}, "values": {"infrared_active_lines": 12, "strongest_line_cm-1": null, "as_calculated_for_the_unstable_structure": {"strongest_line_cm-1": 308, "its_intensity_km_per_mol": 799, "total_intensity_km_per_mol": 3050, "highest_polar_longitudinal_frequency_cm-1": 352, "lines": [{"frequency_cm-1": -135, "symmetry": "Au", "relative_intensity": 76, "raman_active": false, "kinetic_energy": "S 95%", "motion": "stretches Te–S antisymmetrically"}, {"frequency_cm-1": 46, "symmetry": "Ag", "relative_intensity": null, "raman_active": true, "kinetic_energy": "Te 68%, Sr 17%", "motion": "turns Te₂S₅ groups"}, {"frequency_cm-1": 59, "symmetry": "Ag", "relative_intensity": null, "raman_active": true, "kinetic_energy": "Te 63%, S 22%, Sr 16%", "motion": "turns Te₂S₅ groups"}, {"frequency_cm-1": 60, "symmetry": "Au", "relative_intensity": 6, "raman_active": false, "kinetic_energy": "Sr 46%, Te 30%, S 24%"}, {"frequency_cm-1": 73, "symmetry": "Ag", "relative_intensity": null, "raman_active": true, "kinetic_energy": "Sr 61%, Te 21%, S 17%"}, {"frequency_cm-1": 89, "symmetry": "Au", "relative_intensity": 3, "raman_active": false, "kinetic_energy": "Sr 43%, Te 43%"}, {"frequency_cm-1": 93, "symmetry": "Ag", "relative_intensity": null, "raman_active": true, "kinetic_energy": "Sr 51%, Te 41%"}, {"frequency_cm-1": 102, "symmetry": "Ag", "relative_intensity": null, "raman_active": true, "kinetic_energy": "Sr 74%, Te 17%"}, {"frequency_cm-1": 105, "symmetry": "Au", "relative_intensity": 10, "raman_active": false, "kinetic_energy": "Sr 58%, Te 31%"}, {"frequency_cm-1": 127, "symmetry": "Ag", "relative_intensity": null, "raman_active": true, "kinetic_energy": "Te 45%, Sr 42%"}, {"frequency_cm-1": 148, "symmetry": "Ag", "relative_intensity": null, "raman_active": true, "kinetic_energy": "S 86%"}, {"frequency_cm-1": 155, "symmetry": "Au", "relative_intensity": 2, "raman_active": false, "kinetic_energy": "S 93%", "motion": "bends Te₂S₅ groups"}, {"frequency_cm-1": 163, "symmetry": "Au", "relative_intensity": 47, "raman_active": false, "kinetic_energy": "S 74%, Sr 23%", "motion": "bends Te₂S₅ groups"}, {"frequency_cm-1": 164, "symmetry": "Au", "relative_intensity": 30, "raman_active": false, "kinetic_energy": "S 81%, Sr 17%", "motion": "bends Te₂S₅ groups"}, {"frequency_cm-1": 166, "symmetry": "Ag", "relative_intensity": null, "raman_active": true, "kinetic_energy": "S 88%", "motion": "bends Te₂S₅ groups"}, {"frequency_cm-1": 178, "symmetry": "Ag", "relative_intensity": null, "raman_active": true, "kinetic_energy": "S 90%", "motion": "bends Te₂S₅ groups"}, {"frequency_cm-1": 202, "symmetry": "Au", "relative_intensity": 15, "raman_active": false, "kinetic_energy": "S 85%", "motion": "bends Te₂S₅ groups"}, {"frequency_cm-1": 221, "symmetry": "Au", "relative_intensity": 36, "raman_active": false, "kinetic_energy": "S 85%", "motion": "bends Te₂S₅ groups"}, {"frequency_cm-1": 232, "symmetry": "Ag", "relative_intensity": null, "raman_active": true, "kinetic_energy": "S 88%", "motion": "bends Te₂S₅ groups"}, {"frequency_cm-1": 276, "symmetry": "Au", "relative_intensity": 35, "raman_active": false, "kinetic_energy": "S 91%", "motion": "bends Te₂S₅ groups"}, {"frequency_cm-1": 308, "symmetry": "Au", "relative_intensity": 100, "raman_active": false, "kinetic_energy": "S 82%, Te 18%", "motion": "stretches Te–S"}, {"frequency_cm-1": 327, "symmetry": "Ag", "relative_intensity": null, "raman_active": true, "kinetic_energy": "S 82%, Te 18%", "motion": "stretches Te–S antisymmetrically"}, {"frequency_cm-1": 343, "symmetry": "Au", "relative_intensity": 22, "raman_active": false, "kinetic_energy": "S 84%, Te 16%", "motion": "stretches Te–S"}, {"frequency_cm-1": 347, "symmetry": "Ag", "relative_intensity": null, "raman_active": true, "kinetic_energy": "S 83%, Te 17%", "motion": "stretches Te–S symmetrically"}]}}, "ground_state": {"method": "r²SCAN+rVV10", "program": "dft", "energy_above_hull_meV_per_atom": 86, "magnetic_order": "none"}, "notes_on_the_results": {"notes": ["No line or strength counts as a value, since the structure is unstable.", "The Born charges, as means over directions and each element's atoms, are 2.59 for Sr, 1.33 for Te and −1.57 for S. A line's dipole needn't follow from the mean Born charges, since their principal values run from 0.19 to 2.20 for Te and from −4.10 to 3.65 for S.", "An imaginary frequency means that in r²SCAN+rVV10 the crystal would distort along that vibration. Moving the atoms along the vibration at 135i cm⁻¹ would lower the space group to P1."]}, "run_times": {"this_property": ["r²SCAN+rVV10 finite-difference Γ-point phonons with their ground state (9 atoms, 96 k-points): 3.1 min on 16 vCPUs (Intel Xeon).", "r²SCAN DFPT permittivity and Born charges with their ground state (9 atoms, 96 k-points, further k-points of its own for the field's response): 72 s on 16 vCPUs (Intel Xeon).", "Together these used 69 vCPU-minutes."]}}